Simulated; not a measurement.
{"formula": "C6H7N2NaO6", "space_group": "P-1", "property": "band gap under pressure", "method": {"name": "r²SCAN+rVV10, from cells of slightly less and more volume with the shape and atoms relaxed, at 0 K", "program": "dft", "known_error": "In our tests of r²SCAN on nine mostly stiff crystals without moments, the gap's dE/d ln V was on average 1.0 eV from the measured one and its dE/dP 7 meV per GPa, though a soft crystal's error per GPa can be many times that."}, "notes": ["Its molecules, chains or layers are only weakly bound to one another, so the modulus, and any slope per GPa, is rough.", "The remaining notes are on the crystal's structure and ground state.", "The gap in r²SCAN+rVV10 is typically 20 to 30% too narrow, by our tests."], "caution": "Some of these results are doubtful; see the notes after them.", "values": {"gap_slope_with_pressure_meV_per_GPa": -5.0, "gap_slope_with_log_volume_eV": 0.11, "least_direct_gap_slope_with_log_volume_eV": 0.11, "hydrostatic_bulk_modulus_GPa": 21.6}, "structure": {"cell": {"a": 7.494, "b": 7.701, "c": 8.247, "alpha": 70.65, "beta": 71.71, "gamma": 85.95}, "sites": [["Na", "2i", 0.2235, 0.0246, 0.359], ["C", "2i", 0.1444, 0.6463, 0.2567], ["C", "2i", 0.2686, 0.3417, 0.9286], ["C", "2i", 0.3555, 0.6472, 0.1824], ["C", "2i", 0.3594, 0.8769, 0.8796], ["C", "2i", 0.3714, 0.4624, 0.7619], ["C", "2i", 0.4583, 0.7625, 0.0117], ["O", "2i", 0.0443, 0.5131, 0.2893], ["O", "2i", 0.0667, 0.8393, 0.6474], ["O", "2i", 0.0856, 0.7955, 0.2955], ["O", "2i", 0.1911, 0.8306, 0.9166], ["O", "2i", 0.257, 0.2024, 0.54], ["O", "2i", 0.4547, 1.0041, 0.7442], ["N", "2i", 0.3541, 0.2324, 0.042], ["N", "2i", 0.441, 0.5324, 0.2934], ["H", "2i", 0.0605, 0.2114, 0.6416], ["H", "2i", 0.024, 0.7129, 0.6787], ["H", "2i", 0.1091, 0.8443, 0.7478], ["H", "2i", 0.1162, 0.3338, 0.9702], ["H", "2i", 0.3189, 0.3248, 0.4689], ["H", "2i", 0.3021, 0.5557, 0.6718], ["H", "2i", 0.3339, 0.1301, 0.618]], "relaxed_in": "r²SCAN+rVV10", "starting_structure": "a measured one from the Crystallography Open Database"}, "ground_state": {"method": "r²SCAN+rVV10", "program": "dft", "energy_above_hull_meV_per_atom": 170, "band_gap_eV": 3.1, "magnetic_order": "none"}, "notes_on_the_results": {"notes": ["With 2% less and more volume (steps of 0.02 in ln V), and the shape and atoms relaxed, the pressure changes by +0.46 and −0.41 GPa, which is a bulk modulus of 21.6 GPa. Each 1% of volume changes a by 0.20%, b by 0.50% and c by 0.43%, and the angles too.", "The r²SCAN+rVV10 gap changes by −2 meV when squeezed and by +2 meV when stretched, so dE/d ln V is 0.11 eV and dE/dP is −5.0 meV per GPa.", "The gap stays direct, so the least direct gap has nearly the same slope.", "A slope of under 1 eV in the volume is within the method's error, so even its sign is unsure.", "The remaining notes are on the crystal's structure and ground state.", "Its volume ends 5% smaller than in the measured structure from which it began. The calculation leaves out thermal and zero-point expansion."]}, "run_times": {"this_property": ["r²SCAN+rVV10 relaxation in a fixed cell, 9 runs (44 atoms, 96 k-points): from 21 s (1 step) to 79 s (10 steps) on 16 vCPUs (AMD EPYC), summing to 9.1 min.", "r²SCAN+rVV10 single point with band energies, 3 runs (44 atoms, 3×3×3 k-mesh, bands at 54 k-points): 11 to 16 s each on 16 vCPUs (AMD EPYC), summing to 42 s.", "Together these used 2.6 vCPU-hours."]}}